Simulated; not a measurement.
{"formula": "Na2PaIrO6", "space_group": "C2/m", "property": "Mössbauer parameters", "of": {"nucleus": "193Ir"}, "method": {"name": "r²SCAN", "program": "dft", "known_error": "These runs use the DFT code's usual PAW data, as the ground state did."}, "notes": ["The hyperfine field rests on the calculated magnetic order, leaves out its orbital and dipolar parts, which can be as large, and isn't given as a value. It has hardly been tested at this nucleus, and may be several times off.", "Spin–orbit coupling is left out, which can move the gradients at and beside Pa and Ir. In our tests it moved some heavy elements' by next to nothing, and Bi's in Bi₂Se₃ by over half.", "The gradients are those of the magnetic state, whose order, uneven filling of the orbitals or slight distortion can give a site a gradient or an asymmetry that the structure's symmetry forbids.", "The gradient at Ir depends on how its open d shell is filled, which spin–orbit coupling, left out here, can change. In our tests on four salts of Fe with nearly degenerate d orbitals, the splittings were mostly 1.6 to 3 times too large.", "Where the asymmetry is near 1, the signs and Vzz's axis say little.", "The remaining notes are on the crystal's structure and ground state.", "Few compounds of Pa have been made, so a missing competing phase is likelier than usual.", "Without a U, r²SCAN can turn an insulating oxide or halide with moments into a metal.", "The magnetic orders were compared without spin–orbit coupling, which is strong on Ir, and can change which is lowest.", "r²SCAN can give a metal moments that are too large, or that the real one lacks, and can choose the wrong order."], "caution": "The crystal's structure or ground state is in some doubt; see the notes after the results.", "structure": {"cell": {"a": 9.682, "b": 5.754, "c": 5.64, "beta": 124.79}, "sites": [["Na", "4i", 0.2499, 0, 0.7287], ["Pa", "2a", 0, 0, 0], ["Ir", "2d", 0, 0.5, 0.5], ["O", "4i", 0.2671, 0, 0.1713], ["O", "8j", 0.0505, 0.2598, 0.3133]], "relaxed_in": "r²SCAN", "starting_structure": "a calculated one from the Alexandria database"}, "values": {"sites": {"Ir": {"isomer_shift_mm_per_s": -0.13, "quadrupole_splitting_mm_per_s": -2.29, "Vzz_1e21_V_per_m2": -13.0, "asymmetry": 0.96, "Vzz_axis": "at 73° to its shortest bond (to O)", "contact_hyperfine_field_T": null}}}, "ground_state": {"method": "r²SCAN", "program": "dft", "energy_above_hull_meV_per_atom": 56, "magnetic_order": "antiferromagnetic", "kind_of_order_is_decided_in_this_method": false}, "notes_on_the_results": {"notes": ["The parameters are for atoms at rest. Velocities are for the γ ray of 73 keV. The splitting has the sign of eQVzz, for the ground level's tabulated quadrupole moment Q of +751 mb (Stone, IAEA, INDC(NDS)-0833, 2021).", "At Ir the calculation gives a contact hyperfine field of size 55.4 T.", "By Löwdin's projections in the DFT code, Ir's d orbitals hold 6.73 electrons, and dxy + dx²−y² − (dxz + dyz)/2 − dz² is −0.18, with z along the axis of Vzz. These counts move charge from anions to cations, so they compare only between sites with like neighbours, and to about 0.03 electron. A positive imbalance makes Vzz more positive, but uneven p orbitals, which aren't counted, often outweigh it.", "The isomer shift is against Ir metal, from the density at the nucleus by a straight line that is fitted to the measured shifts of 7 sites. So few sites make the known error itself unsure, and five of them are complex ions, which we calculated in salts of our own choice.", "The remaining notes are on the crystal's structure and ground state.", "The crystal's relaxation began in space group R-3 with 10 atoms in the primitive cell, and didn't keep that symmetry.", "The magnetic order is undecided, since the lowest states are too close to rank with confidence.", "Against the structure on which the magnetic orders were first compared, the lowest one's relaxation strains the crystal by up to 1.5% and shifts atoms by up to 0.34 Å.", "We don't give the band gap with spin–orbit coupling, which is in doubt."]}, "run_times": {"this_property": ["r²SCAN single point with electric field gradients (20 atoms, 792 k-points, spin-polarised): 3.6 min on 16 vCPUs (Intel Xeon).", "r²SCAN single point with electric field gradients on a coarser k-mesh as a check (20 atoms, 360 k-points, spin-polarised): 91 s on 16 vCPUs (Intel Xeon).", "r²SCAN single point (20 atoms, 512 k-points, spin-polarised): 3.5 min on 16 vCPUs (Intel Xeon).", "Together these used 2.3 vCPU-hours."]}}